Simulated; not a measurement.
{"formula": "Mg6Se5S", "space_group": "C2/m", "property": "Seebeck coefficient against doping and temperature", "of": {"carriers": "electrons"}, "method": {"name": "Boltzmann equation at a constant relaxation time, on r²SCAN's bands with spin–orbit coupling", "program": "Our DFT code and BoltzTraP2 26.3.1", "known_error": "In our only tests with gaps over 1 eV in r²SCAN, on three oxides and TiCoSb, whose gaps reach 2.2 eV, it fell short of all 14 measured coefficients, typically by a third."}, "notes": ["BoltzTraP2 interpolated the bands from 432 k-points that symmetry leaves distinct, and misses further points near the edges by about 2 meV.", "Each mass is that of one parabolic band with as many electrons and the same conductivity or Seebeck coefficient.", "The values without an axis are for grains of all orientations side by side. In so low a symmetry the axes are the conductivity's principal ones, which are found anew at each doping and temperature.", "While one sign of carrier conducts, the coefficient depends on how the relaxation time changes with energy, and not on its length. The second set of values has scattering in proportion to the density of states, which in doped crystals missed measurements by more, nearly always falling short, and sometimes had the wrong sign.", "The highest power factor is sought among the dopings of 10¹⁷ to 10²¹ per cm³ that give the coefficient the carriers' own sign, and leave the Fermi level within 0.5 eV of the gap.", "Doping only moves the Fermi level in the static crystal's bands, which is crude at 10²¹ per cm³. Phonon drag and polarons are left out, and whether the crystal can be so doped or so heated isn't calculated.", "The remaining notes are on the crystal's structure and ground state.", "The gap in r²SCAN is typically 20 to 30% too narrow, by our tests."], "values": {"net_doping_per_cm3": [1e+18, 1e+19, 1e+20, 1e+21], "seebeck_coefficient_microvolt_per_K": {"300 K": [-442, -249, -89, -22], "600 K": [-533, -336, -154, -43], "900 K": [-587, -389, -201, -62]}, "seebeck_coefficient_with_scattering_by_density_of_states_microvolt_per_K": {"300 K": [-392, -203, -60, -11], "600 K": [-483, -288, -114, -21], "900 K": [-536, -339, -154, -31]}, "seebeck_coefficient_by_axis_microvolt_per_K": {"best conducting": {"300 K": [-442, -248, -89, -21], "600 K": [-532, -336, -154, -40], "900 K": [-587, -390, -201, -64]}, "second": {"300 K": [-442, -249, -89, -23], "600 K": [-532, -336, -154, -45], "900 K": [-586, -389, -200, -56]}, "third": {"300 K": [-442, -249, -89, -22], "600 K": [-533, -336, -154, -44], "900 K": [-587, -389, -201, -65]}}, "conductivity_over_relaxation_time_1e18_per_ohm_m_s": {"300 K": [0.089, 0.89, 8.6, 75], "600 K": [0.086, 0.86, 8.4, 74], "900 K": [0.084, 0.83, 8.2, 72]}, "conductivity_over_relaxation_time_by_axis_1e18_per_ohm_m_s": {"best conducting": {"300 K": [0.089, 0.89, 8.6, 77], "600 K": [0.086, 0.86, 8.4, 75], "900 K": [0.084, 0.83, 8.2, 73]}, "second": {"300 K": [0.089, 0.89, 8.6, 75], "600 K": [0.086, 0.86, 8.4, 74], "900 K": [0.084, 0.83, 8.2, 72]}, "third": {"300 K": [0.089, 0.88, 8.6, 73], "600 K": [0.086, 0.86, 8.4, 73], "900 K": [0.083, 0.83, 8.2, 72]}}, "fermi_level_above_the_conduction_band_bottom_eV": {"300 K": [-0.07, 0.0, 0.11, 0.49], "600 K": [-0.19, -0.07, 0.09, 0.48], "900 K": [-0.34, -0.15, 0.06, 0.47]}, "conductivity_mass_in_electron_masses": {"300 K": [0.32, 0.32, 0.33, 0.38], "600 K": [0.33, 0.33, 0.34, 0.38], "900 K": [0.34, 0.34, 0.34, 0.39]}, "seebeck_mass_in_electron_masses": {"300 K": [0.67, 0.67, 0.68, 0.74], "600 K": [0.68, 0.68, 0.68, 0.72], "900 K": [0.69, 0.69, 0.69, 0.7]}, "highest_power_factor_over_relaxation_time_1e10_W_per_m_K2_s": {"300 K": 7.3, "600 K": 20, "900 K": 37}, "doping_at_that_power_factor_per_cm3": {"300 K": 5e+19, "600 K": 1e+20, "900 K": 3e+20}, "seebeck_coefficient_at_that_power_factor_microvolt_per_K": {"300 K": -134, "600 K": -134, "900 K": -133}, "gap_of_these_bands_eV": 2.46}, "structure": {"cell": {"a": 6.65, "b": 11.519, "c": 6.648, "beta": 109.47}, "sites": [["Mg", "4i", 0.2573, 0, 0.7463], ["Mg", "8j", 0.2447, 0.3375, 0.7469], ["Se", "2a", 0, 0, 0], ["Se", "4g", 0, 0.3331, 0], ["Se", "4h", 0, 0.1669, 0.5], ["S", "2d", 0, 0.5, 0.5]], "relaxed_in": "r²SCAN", "starting_structure": "a calculated one from the Alexandria database"}, "ground_state": {"method": "r²SCAN", "program": "our DFT code", "energy_above_hull_meV_per_atom": 16, "magnetic_order": "none"}, "repeats": [{"of": "Boltzmann transport at a constant relaxation time", "report": ["It rests on VASP's bands in r²SCAN, with spin–orbit coupling. Only the bands were repeated. Any amount by which they were moved apart is set by the first code's gaps, and is unchecked. The interpolation, the sums and what is assumed of the scattering are the same for both codes.", "The bands then have a gap of 2.42 eV.", "At the same dopings, the Seebeck coefficients in μV/K are −442, −248, −89 and −22 at 300 K; −532, −336, −154 and −43 at 600 K; −586, −389, −200 and −61 at 900 K.", "The doped conductivities over the relaxation time, in 10¹⁸/(Ω m s), are 0.089, 0.89, 8.6 and 75 at 300 K; 0.086, 0.86, 8.4 and 74 at 600 K; 0.084, 0.84, 8.2 and 73 at 900 K."], "run_times": {"this_calculation": ["BoltzTraP2, band interpolation and Boltzmann transport (12 atoms, 9 bands, 432 irreducible k-points): 5 s on 4 vCPUs (Intel Xeon).", "BoltzTraP2, band interpolation and search for valleys (12 atoms, 9 bands, 432 irreducible k-points): 3 s on 4 vCPUs (Intel Xeon)."]}}], "notes_on_the_results": {"notes": ["The bands have a gap of 2.46 eV, against a gap of 2.58 eV without spin–orbit coupling.", "Within 0.3 eV of their bottom, the conduction bands have minima at the zone-boundary point k = (0, 1, 0) (one valley) and at the zone-boundary point k = (0.5, 0.5, −0.5) (2 valleys). Here k is in the reciprocal axes of the conventional cell. Valleys with a barrier of under 15 meV between them count as one."]}, "run_times": {"this_property": ["Our DFT code, r²SCAN+SOC single point with band energies, 4 runs (12 atoms, 36 k-points): from 20 s (bands at 55 k-points) to 36 s (bands at 147 k-points) on 16 vCPUs (AMD EPYC), summing to 2.1 min.", "BoltzTraP2, band interpolation and Boltzmann transport (12 atoms, 9 bands, 432 irreducible k-points): 5 s on 4 vCPUs (AMD EPYC).", "BoltzTraP2, band interpolation and search for valleys (12 atoms, 9 bands, 432 irreducible k-points): 4 s on 4 vCPUs (AMD EPYC).", "Together these used 34 vCPU-minutes."]}}